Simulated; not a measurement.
{"title": "an adsorbed ReCl₃ taking Cl from the terrace, and leaving as ReCl₄, on Re(0001) with 1 Cl on the cell's terrace", "sort": "a metal adatom's uptake of a ligand, and its desorption", "process": "chemical etching, by neutral molecules or atoms in a vacuum, with no ions, light or solvent", "equation": "*ReCl₃ + *Cl → ReCl₄(g)", "notation": "A star marks an atom or group that is bound to the metal, and (g) one molecule in the gas. The adatom is written with every ligand that touches it, whether or not that also touches the terrace.", "surface": "Re(0001), with one Re adatom as *ReCl₃, and 1 further Cl on the terrace in each cell (1.0 per nm²). A learned potential relaxed 240 arrangements, and DFT 3 of the lowest that have just those ligands on the adatom, a further Cl near it and a whole terrace. The lowest that kept those ligands and the terrace in DFT began the search for paths. But the energies count from a form that r²SCAN+rVV10 puts about 0.11 eV lower. It came from a later check, which compared the minima that DFT had already met with any new ones that a learned potential proposed and DFT relaxed, with the further Cl at any distance. Another may be lower still.", "series": [{"series": "A metal's adatom takes a ligand from the terrace and desorbs (the element that it takes: Cl; the atoms of that element that it already has: 3; its other ligands, which are O atoms: 0; the atoms of that element on the cell's terrace: 1)", "what_changes": "the metal and its face", "here": "Re on Re(0001)"}, {"series": "A metal's adatom takes a ligand from the terrace and desorbs (the metal and its face: Re on Re(0001); the atoms of that element that it already has: 3; its other ligands, which are O atoms: 0; the atoms of that element on the cell's terrace: 1)", "what_changes": "the element that it takes", "here": "Cl"}, {"series": "A metal's adatom takes a ligand from the terrace and desorbs (the metal and its face: Re on Re(0001); the element that it takes: Cl; its other ligands, which are O atoms: 0; the atoms of that element on the cell's terrace: 1)", "what_changes": "the atoms of that element that it already has", "here": 3}, {"series": "A metal's adatom takes a ligand from the terrace and desorbs (the metal and its face: Re on Re(0001); the element that it takes: Cl; the atoms of that element that it already has: 3; its other ligands, which are O atoms: 0)", "what_changes": "the atoms of that element on the cell's terrace", "here": 1}], "method": {"slab": "The slab was cut from the bulk crystal, with 4 atomic layers. The lowest 2 are held at the bulk's places. For this record DFT relaxed all but the 32 held atoms of the slab's 69 (Re₆₅Cl₄), in a periodic cell of 11.01 by 11.01 Å at 120° (1.05 nm²) that is 22.5 Å high.", "dft": "Plane-wave PAW DFT, with a cutoff of 510 eV (around which the plane waves fade out), a 3×3 mesh of k-points centred on Γ, Gaussian smearing of 0.2 eV and a dipole correction. Each gas is one molecule in a box, at the same cutoff. Structures were converged on r²SCAN+rVV10's own forces, to 0.03 eV/Å unless a doubt says otherwise, by our optimiser, in which a learned potential only chooses the next point. Each energy is then a single point with a search for lower electronic states, magnetic ones included. The values in rev-vdW-DF2 and RPBE are such single points on r²SCAN+rVV10's structures, and not those methods' own minima or saddles. RPBE has no dispersion term, so can put a state that dispersion binds, as it does a large adsorbed molecule, far too high.", "search": "Paths were searched with the potential PET-MAD (PET-MAD-S 1.6, learned from r²SCAN without spin), with D3(BJ) added. From 2 choices of reacting atoms it relaxed 80 poses with the bonds half made, tried to climb from 0 of them to saddles, and drove the bonds from 26 other starts, and found 0 paths. The choices were of these sorts: with Cl pulled along the terrace; with Cl pulled off the terrace. 2 of the lowest paths were then tried in DFT. The record gives the lowest, preferring those without side reactions. Each saddle has a negative curvature in DFT, and was followed down on both sides. A lower path, or another reaction altogether, may exist. Beside those counts, a second search from 20 new starts, with another learned potential, offered DFT two further paths. The path that is given came from it. A further search with the first potential set a terrace's Cl down all around the group, and pulled it in from 8 places where it came to rest. That gave no path, or none that looked clearly better, for DFT to follow. The path leaves out a move of over 1 Å on the terrace. So a learned potential tried 266 hops, turns and uptakes, in search of a whole route, with any minima that the terrace's symmetry or an exchange of like atoms relates taken as one. DFT sized 2 routes, by a few steps of relaxation at new minima, and across the proposed modes of new saddles. DFT tried and failed to follow 1 route to a sound product.", "zero_point_terms": "They are harmonic, from the vibrations of 10 atoms at and around the reacting bonds, with all the others held.", "warnings": "The optimiser's points go through the program's interface for dynamics, which can warn of a trajectory's energy whenever the search jumps to an unrelated structure. A real change of electronic state at a given structure shows against its single point, and is then listed as a doubt."}, "known_errors": ["This sort of step hasn't been checked against measurements. In a related check of 14 measured bonds of H, O, Cl and I atoms to metals, r²SCAN+rVV10 overbound by a mean 12% (28% in the four with a halogen), where RPBE erred by 5%.", "In 25 such steps whose site and path were searched again, from other seeds and harder, the barrier moved by a mean 0.09 eV (16%). It fell by 0.1 to 0.2 eV in four, and rose by 0.1 to 0.5 eV in six. ", "Energies are electronic ones, extrapolated to no smearing, with no zero-point, thermal or entropy terms and no spin–orbit coupling. They hold for this slab and coverage, and the slab's size wasn't varied for this case.", "The adatom stands for one that a step edge, an ion or earlier etching has supplied, and the cost of making it isn't included. Real metals often etch through a thicker reacted layer, or as dimers and trimers, which weren't calculated."], "doubts": ["The leaving molecule has an open shell, for which semilocal DFT without spin–orbit coupling is less sure. That bears only on the energies to the gas.", "Some of these results are doubtful; see the notes after them."], "reacting_bonds": {"mechanism_searched": "The adatom binds one more Cl, which may also stay bound to the terrace. The path ends at the adsorbed ReCl₄, if that has a minimum, and the desorption is then given only as an energy.", "bonds_to_form": ["Re65–Cl69"], "bonds_free_to_break_or_stay": ["Re49–Cl69", "Re61–Cl69"]}, "outcome": "One saddle was found on the path. The step's largest rise is from the surface before the step to the products apart. The barrier counts from before a move of 3.0 Å to the path's start, whose own saddle wasn't located. At the path's end the new ligand is on 1 terrace atom.", "values": [{"quantity": "barrier", "definition": "The energy of the saddle less that of the surface before the step. The path itself starts 0.69 eV above the latter, and no saddle between those two was converged.", "eV": {"r²SCAN+rVV10": 0.92, "rev-vdW-DF2": 0.71, "RPBE": 0.74}, "agreement": "The slab's 2 methods with dispersion span 0.21 eV, or 23% of r²SCAN+rVV10's value.", "zero_point_term_to_add_eV": {"r²SCAN+rVV10": -0.01}}, {"quantity": "reverse barrier", "definition": "The energy of the saddle less that of the path's end.", "eV": {"r²SCAN+rVV10": 0.22, "rev-vdW-DF2": 0.16, "RPBE": 0.08}, "agreement": "The slab's 2 methods with dispersion span 0.06 eV, or 27% of r²SCAN+rVV10's value.", "zero_point_term_to_add_eV": {"r²SCAN+rVV10": -0.01}}, {"quantity": "largest rise", "definition": "Each method's own largest rise from one state to a later one, between the reactants and the products, among the states that it calculated. In r²SCAN+rVV10 it's from the surface before the step to the products apart.", "eV": {"r²SCAN+rVV10": 6.16, "rev-vdW-DF2": 5.74, "RPBE": 3.67}, "agreement": "The slab's 2 methods with dispersion span 0.42 eV, or 7% of r²SCAN+rVV10's value.", "zero_point_term_to_add_eV": {"r²SCAN+rVV10": -0.03}}, {"quantity": "reaction energy", "definition": "The energy of the products apart less that of the surface before the step. It's negative where the step releases energy. The surface after was relaxed from this path's end, and may not be in its lowest form.", "eV": {"r²SCAN+rVV10": 6.16, "rev-vdW-DF2": 5.74, "RPBE": 3.67}, "agreement": "The slab's 2 methods with dispersion agree on the sign, and span 0.42 eV, or 7% of r²SCAN+rVV10's value. RPBE, without dispersion, has the same sign as r²SCAN+rVV10.", "zero_point_term_to_add_eV": {"r²SCAN+rVV10": -0.03}}, {"quantity": "reaction energy before anything leaves", "definition": "The energy of the path's end less that of the surface before the step. The path's end may not be the adsorbed product's lowest form.", "eV": {"r²SCAN+rVV10": 0.7, "rev-vdW-DF2": 0.55, "RPBE": 0.66}, "agreement": "The slab's 2 methods with dispersion agree on the sign, and span 0.15 eV, or 21% of r²SCAN+rVV10's value. RPBE, without dispersion, has the same sign as r²SCAN+rVV10.", "zero_point_term_to_add_eV": {"r²SCAN+rVV10": 0.0}}, {"quantity": "desorption energy of what leaves", "definition": "The energy of the products apart less that of the path's end. It includes the surface's relaxation afterwards, and no barrier to it was searched for. The path's end may not be the adsorbed product's lowest form.", "eV": {"r²SCAN+rVV10": 5.46, "rev-vdW-DF2": 5.18, "RPBE": 3.01}, "agreement": "The slab's 2 methods with dispersion agree on the sign, and span 0.28 eV, or 5% of r²SCAN+rVV10's value. RPBE, without dispersion, has the same sign as r²SCAN+rVV10.", "zero_point_term_to_add_eV": {"r²SCAN+rVV10": -0.03}}], "rate_constants": {"about": "log₁₀ of rates in s⁻¹ over one saddle at one site, by harmonic transition-state theory. Each takes its method's energies, and r²SCAN+rVV10's quantum vibrations of the atoms that the zero-point terms cover, with those under 50 cm⁻¹ raised to that. The spread is that of the methods with dispersion. It isn't the whole error, since tunnelling, other paths, anharmonic motion and the other atoms' entropy are left out. None is given where a barrier is too low for the theory, or from a molecule that the method binds by under 3kT. They haven't been checked against measurements, and aren't rates of growth or etching.", "tables": [{"of": "From the surface before the step over the saddle. The products lie above this saddle, so the whole step can be far slower.", "rates": [{"celsius": 25, "log10_per_second": {"r²SCAN+rVV10": -2.7, "rev-vdW-DF2": 0.9, "RPBE": 0.4}, "spread_in_decades": 3.6}, {"celsius": 250, "log10_per_second": {"r²SCAN+rVV10": 4.0, "rev-vdW-DF2": 6.1, "RPBE": 5.7}, "spread_in_decades": 2.1}, {"celsius": 600, "log10_per_second": {"r²SCAN+rVV10": 7.5, "rev-vdW-DF2": 8.8, "RPBE": 8.6}, "spread_in_decades": 1.3}]}, {"of": "Backwards from the path's end over the saddle.", "rates": [{"celsius": 25, "log10_per_second": {"r²SCAN+rVV10": 9.0, "rev-vdW-DF2": 10.1, "RPBE": 11.4}, "spread_in_decades": 1.1}, {"celsius": 250, "log10_per_second": {"r²SCAN+rVV10": 10.6, "rev-vdW-DF2": 11.3, "RPBE": 12.0}, "spread_in_decades": 0.7}, {"celsius": 600, "log10_per_second": {"r²SCAN+rVV10": 11.5, "rev-vdW-DF2": 11.9, "RPBE": 12.3}, "spread_in_decades": 0.4}]}]}, "notes": ["A separate search found no form of the adsorbed product that lies more than 0.05 eV below the path's end in r²SCAN+rVV10."], "states": {"about": "All of these are r²SCAN+rVV10's, unless a key names another method. An atom's number is its place in the cell, and a bonded neighbour is any atom within about 1.3 times the sum of the covalent radii, which at a saddle can be a mere contact. Energies count from the surface before the step, with any arriving gas far away. An imaginary wavenumber is from DFT's curvature along a direction that the optimiser's model gave, so its size is a lower limit. Atoms' moments are Hirshfeld's. Where a molecule has no bound empty level, its LUMO is a state of its box. A d band's centre is taken from 10 eV below the Fermi level to 5 eV above. The dipole is the whole cell's, and is positive where its positive end is on top.", "in_order": [{"state": "the surface before the step", "is": "a minimum", "energy_eV": 0.0, "lengths_Å": {"Re65–Cl69": 5.37, "Re49–Cl69": 2.51, "Re61–Cl69": 2.51}, "bonded_neighbours_Å": {"Re49": "Cl69 2.51, 9 Re at 2.65 to 2.83", "Re61": "Cl69 2.51, 9 Re at 2.61 to 2.80", "Re65": "Cl67 2.32, Cl66 2.41, Cl68 2.49, Re55 2.40, Re60 2.56, Re59 2.59", "Cl69": "Re61 2.51, Re49 2.51, Re50 2.52"}, "bader_charges_e": {"Re49": 0.07, "Re61": 0.09, "Re65": 0.64, "Cl69": -0.54}, "work_function_eV": 5.34, "d_band_centres_from_the_fermi_level_eV": {"Re49": -0.77, "Re61": -0.83, "Re65": -1.1}, "dipole_e_Å": -0.02}, {"state": "the path's start", "is": "a minimum", "energy_eV": 0.69, "lengths_Å": {"Re65–Cl69": 3.38, "Re49–Cl69": 2.5, "Re61–Cl69": 3.59}, "other_bonds_since_the_reactants": "Re54–Re65, Re54–Cl69, Re55–Cl68, Re58–Re65 and Re58–Cl66 formed, and Re54–Cl66, Re55–Re65, Re56–Cl68, Re57–Cl68, Re59–Cl66, Re60–Re65 and Re60–Cl68 parted"}, {"state": "the saddle", "is": "a saddle", "energy_eV": 0.92, "lengths_Å": {"Re65–Cl69": 2.7, "Re49–Cl69": 2.8, "Re61–Cl69": 3.98}, "angles_deg": {"Re49–Cl69–Re65": 118, "Re61–Cl69–Re65": 144}, "imaginary_wavenumber_per_cm": 37, "bonded_neighbours_Å": {"Re49": "9 Re at 2.62 to 2.77, Cl69 2.80", "Re61": "9 Re at 2.62 to 2.77", "Re65": "Cl67 2.30, Cl68 2.35, Cl66 2.40, Cl69 2.70, Re59 2.44, Re54 2.60, Re55 2.93, Re58 3.28", "Cl69": "Re54 2.53, Re50 2.62, Re65 2.70, Re49 2.80"}, "bader_charges_e": {"Re49": 0.01, "Re61": -0.07, "Re65": 0.85, "Cl69": -0.53}, "work_function_eV": 5.15, "dipole_e_Å": 0.09, "other_bonds_since_the_reactants": "Re54–Re65, Re54–Cl69, Re55–Cl68, Re58–Re65 and Re58–Cl66 formed, and Re54–Cl66, Re55–Re65, Re56–Cl68, Re57–Cl68, Re59–Cl66, Re60–Re65 and Re60–Cl68 parted"}, {"state": "the path's end", "is": "a minimum", "energy_eV": 0.7, "lengths_Å": {"Re65–Cl69": 2.44, "Re49–Cl69": 2.97, "Re61–Cl69": 4.53}, "bonded_neighbours_Å": {"Re49": "9 Re at 2.61 to 2.77", "Re61": "9 Re at 2.62 to 2.75", "Re65": "Cl68 2.35, Cl66 2.36, Cl67 2.42, Cl69 2.44, Re54 2.49, Re59 2.51, Re55 3.09, Re58 3.20", "Cl69": "Re65 2.44, Re54 2.56"}, "bader_charges_e": {"Re49": -0.01, "Re61": -0.07, "Re65": 0.88, "Cl69": -0.52}, "work_function_eV": 4.86, "dipole_e_Å": 0.26, "other_bonds_since_the_reactants": "Re54–Re65, Re54–Cl69, Re55–Cl68, Re58–Re65, Re58–Cl66 and Re59–Cl67 formed, and Re50–Cl69, Re54–Cl66, Re55–Re65, Re56–Cl68, Re57–Cl68, Re59–Cl66, Re60–Re65 and Re60–Cl68 parted"}, {"state": "the surface after the step", "is": "a minimum", "bonded_neighbours_Å": {"Re49": "9 Re at 2.63 to 2.75", "Re61": "9 Re at 2.63 to 2.75"}, "bader_charges_e": {"Re49": -0.08, "Re61": -0.08}, "work_function_eV": 5.12, "dipole_e_Å": 0.11}, {"state": "the leaving gas", "is": "a molecule of ReCl₄", "lengths_Å": {"Re65–Cl69": 2.23}, "bonded_neighbours_Å": {"Re65": "Cl68 2.23, Cl66 2.23, Cl69 2.23, Cl67 2.23", "Cl69": "Re65 2.23"}, "bader_charges_e": {"Re65": 1.7, "Cl69": -0.43}, "moments_muB": {"molecule": 3.0, "Re65": 2.19, "Cl66": 0.2, "Cl67": 0.2, "Cl68": 0.2}, "homo_lumo_gap_eV": {"r²SCAN+rVV10": 1.38}}]}, "structures": {"about": "Positions in Å of the reacting groups and the atoms that hold them, with the vacuum along +z. The minima and saddles are r²SCAN+rVV10's. The slab is periodic in its plane, so two bonded atoms may be printed a cell apart.", "the path's start": "Re49 1.37 0.77 12.64; Re50 -0.02 3.16 12.63; Re54 2.68 3.07 12.79; Re55 1.37 5.59 12.69; Re58 5.49 3.17 12.67; Re59 4.21 5.70 12.73; Re61 -1.42 0.79 12.60; Re65 3.57 4.56 14.66; Cl66 5.48 3.23 15.12; Cl67 4.04 5.34 16.82; Cl68 1.45 5.57 15.13; Cl69 1.13 2.22 14.67", "the saddle": "Re49 1.38 0.78 12.61; Re50 -0.02 3.16 12.64; Re54 2.68 3.12 12.59; Re55 1.36 5.61 12.76; Re58 5.50 3.13 12.69; Re59 4.15 5.64 12.67; Re61 -1.39 0.79 12.61; Re65 3.30 4.54 14.68; Cl66 4.94 2.85 15.14; Cl67 4.65 5.90 15.96; Cl68 1.43 5.85 15.24; Cl69 1.45 2.59 14.74", "the path's end": "Re49 1.38 0.79 12.60; Re50 -0.04 3.17 12.57; Re54 2.68 3.13 12.68; Re55 1.34 5.58 12.72; Re58 5.53 3.16 12.70; Re59 4.14 5.65 12.70; Re61 -1.38 0.79 12.61; Re65 3.36 4.38 14.72; Cl66 5.35 3.23 15.26; Cl67 4.55 6.46 15.07; Cl68 1.38 5.52 15.27; Cl69 2.14 2.30 15.04"}, "notes_on_the_results": {"doubts": ["As the surface before the step was relaxed, Re54–Cl66 formed, so it may differ from its description.", "The single point of the path's start has a force of 0.15 eV/Å, where the run that made its structure had 0.03. That run had no spin, and the single point has moments."]}, "run_times": ["search for an adatom's site with the learned potential PET-MAD and D3(BJ), 2 runs (69 atoms): 772 to 787 s each on 16 vCPUs (AMD EPYC).", "r²SCAN+rVV10 relaxation, with the learned potential PET-MAD choosing the steps, 10 runs (64 to 69 atoms): 146 to 465 s each on 16 vCPUs (AMD EPYC, AMD EPYC 9755, Intel Xeon).", "r²SCAN+rVV10 single point, with a search for lower electronic states, 12 runs (64 to 69 atoms): 530 to 3,645 s each on 16 vCPUs (AMD EPYC, AMD EPYC 9755, Intel Xeon).", "r²SCAN+rVV10 relaxations of a molecule in the DFT code, from several shapes and spins (5 atoms): 3,970 s on 8 vCPUs (Intel Xeon).", "search for the step's paths with the learned potential PET-MAD and D3(BJ) (69 atoms): 6,532 s on 16 vCPUs (AMD EPYC).", "starts for a second search with the learned potential PET-MAD and D3(BJ) (69 atoms): 454 s on 8 vCPUs (AMD EPYC).", "searches for saddles and their ends with a learned potential, and not DFT, 6 runs (69 atoms): 39 to 196 s each on one shared H100.", "single points on a second search's paths with the learned potential PET-MAD and D3(BJ) (69 atoms): 53 s on 4 vCPUs (Intel Xeon).", "r²SCAN+rVV10 search for saddles and their ends in the DFT code, with the learned potential PET-MAD choosing the steps, 2 runs (69 atoms): 2,483 to 18,195 s each on 16 vCPUs (Intel Xeon, Intel Xeon Platinum 8488C).", "r²SCAN+rVV10 relaxation of a molecule in the DFT code, with the learned potential PET-MAD choosing the steps, 2 runs (5 atoms): 341 to 344 s each on 8 vCPUs (Intel Xeon).", "r²SCAN+rVV10 single point of a molecule in the DFT code, with a search for lower electronic states, 2 runs (5 atoms): 83 to 84 s each on 8 vCPUs (Intel Xeon).", "rev-vdW-DF2 single point of a molecule in the DFT code, with a search for lower electronic states (5 atoms): 93 s on 8 vCPUs (Intel Xeon).", "RPBE single point of a molecule in the DFT code, with a search for lower electronic states (5 atoms): 42 s on 8 vCPUs (Intel Xeon).", "rev-vdW-DF2 single point, with a search for lower electronic states, 2 runs (69 atoms): 535 to 844 s each on 16 vCPUs (AMD EPYC 9755, Intel Xeon).", "RPBE single point, with a search for lower electronic states, 2 runs (69 atoms): 365 to 435 s each on 16 vCPUs (AMD EPYC 9755, Intel Xeon).", "rev-vdW-DF2 single points on 3 structures in the DFT code, with a search for lower electronic states (69 atoms): 1,028 s on 16 vCPUs (Intel Xeon).", "RPBE single points on 3 structures in the DFT code, with a search for lower electronic states (69 atoms): 1,030 s on 16 vCPUs (Intel Xeon).", "r²SCAN+rVV10 force constants by finite differences in the DFT code, 4 runs (64 to 69 atoms): 568 to 2,949 s each on 16 vCPUs (AMD EPYC, AMD EPYC 9755, Intel Xeon).", "r²SCAN+rVV10 force constants by finite differences in the DFT code (5 atoms): 452 s on 8 vCPUs (Intel Xeon).", "search for paths from an adatom's other sides with the learned potential PET-MAD and D3(BJ) (69 atoms): 2,269 s on 16 vCPUs (AMD EPYC).", "relaxations with a learned potential, and not DFT (69 atoms): 1 s on one shared H100.", "r²SCAN+rVV10 rough relaxation of a proposed saddle across its mode in the DFT code, with the learned potential PET-MAD choosing the steps, 7 runs (69 atoms): 163 to 512 s each on 16 vCPUs (AMD EPYC 9755, Intel Xeon 6975P-C, Intel Xeon Platinum 8259CL).", "r²SCAN+rVV10 rough relaxation of a proposed minimum in the DFT code, with the learned potential PET-MAD choosing the steps, 6 runs (69 atoms): 128 to 367 s each on 16 vCPUs (AMD EPYC 9755, Intel Xeon 6975P-C, Intel Xeon Platinum 8259CL)."]}